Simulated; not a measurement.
{"formula": "LaRuAsF", "space_group": "P4/nmm", "property": "magnetic moments under pressure", "method": {"name": "r²SCAN, from cells of slightly less and more volume with the shape and atoms relaxed, at 0 K", "program": "dft", "known_error": "In our tests of r²SCAN on three strongly magnetic metals, the net moment's fall with pressure was within 12% of the measured one in two of them, but three times too small in YFe₂, and in 29 crystals whose d ln m/d ln V was 1 or more, another meta-GGA found no magnetic order in half, and typically differed by a factor of two in the rest."}, "caution": "The crystal's structure or ground state is in some doubt; see the notes after the results.", "structure": {"origin_choice": 2, "cell": {"a": 4.162, "c": 8.281}, "sites": [["La", "2c", 0.25, 0.25, 0.3124], ["Ru", "2a", 0.75, 0.25, 0], ["As", "2c", 0.25, 0.25, 0.8456], ["F", "2b", 0.75, 0.25, 0.5]], "relaxed_in": "r²SCAN", "starting_structure": "a calculated one from the Alexandria database"}, "values": {"log_moment_slope_with_log_volume": 3.14, "hydrostatic_bulk_modulus_GPa": 114}, "ground_state": {"method": "r²SCAN", "program": "dft", "energy_above_hull_meV_per_atom": 37, "magnetic_order": "ferromagnetic", "kind_of_order_is_decided_in_this_method": false}, "notes_on_the_results": {"notes": ["With 2% less and more volume (steps of 0.02 in ln V), and the shape and atoms relaxed, in the same magnetic order, the pressure changes by +2.37 and −2.18 GPa, which is a bulk modulus of 114 GPa. Each 1% of volume changes a by 0.21% and c by 0.59%.", "The integral of the spin density's size, which is 0.06 μB per atom, changes by −7.28% when squeezed and by +5.29% when stretched, so d ln m/d ln V is 3.14. The net moment changes by −0.015 and +0.011 μB per formula unit.", "The remaining notes are on the crystal's structure and ground state.", "The magnetic order is undecided, since the lowest states are too close to rank with confidence. DFT often gives a metal weak moments that the real one lacks, so this one's may not be real."]}, "run_times": {"this_property": ["r²SCAN relaxation in a fixed cell, 5 runs (8 atoms, 576 k-points, spin-polarised): from 13 s (3 steps) to 37 s (4 steps) on 16 vCPUs (Intel Xeon), summing to 2.2 min."]}}